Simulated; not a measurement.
{"title": "A matched pair for the selective deposition of Ru: Ru(C₆H₆)(chd), with AcOH as the inhibitor, on Ru(0001) and on SiO₂", "precursor": "Ru(C₆H₆)(chd) [(benzene)(1,3-cyclohexadiene)ruthenium]", "inhibitor": "AcOH [acetic acid]", "co-reactant": "H₂ [hydrogen]", "series": ["Selective deposition: each precursor, after AcOH [acetic acid], on two surfaces. The first is bare Ru(0001), and the second is amorphous SiO₂ with 4.1 OH per nm²", "Selective deposition: Ru(C₆H₆)(chd) [(benzene)(1,3-cyclohexadiene)ruthenium], after each inhibitor, on two surfaces. The first is bare Ru(0001), and the second is amorphous SiO₂ with 4.1 OH per nm²"], "method": "Plane-wave PAW DFT, on periodic slabs. Learned potentials quenched any glass and proposed the poses and paths, and r²SCAN+rVV10 refined the lowest, so it gives the structures, bond lengths and charges. The other functionals' energies are single points on those structures, with hybrids only where the slab has a gap. A lower pose or path may exist, and only a few sorts of first reaction were searched. On a layer those were up to three sorts at what is left of the surface, and one attack on the inhibitor.", "known_errors": "Such calculations failed our test of whether they predict a measured selectivity. A kinetic rule, which we fixed beforehand, turned their energies into a call of growth on one surface, on the other, or with no selectivity. It was right for 22 of 50 published cases (44%), where always saying “no selectivity” is right for 25. Of the 25 selective cases it got 6 and had 3 backwards, and it called 9 of the other 25 selective. Where all the functionals agreed it was right for 19 of 38. On 24 further cases it got 11, as does that same guess. This tests the slabs, the energies and that rule together, and says nothing of any one energy's accuracy. The simpler comparisons of rates that are given here weren't tested themselves, and neither they nor the methods' agreement should be read as a forecast of whether or where a film grows. Each surface is one small, ideal patch, which is taken to stay as it is. A rate is that of the most reactive site that was found, however scarce, so a face with few such sites can seem as reactive as one with many. Steps, grain boundaries, dirt, later reactions, the precursor's decomposition in the gas and the growth of nuclei are left out, so a ratio of first steps' rates isn't a film's selectivity. This method's transition states missed our check against measurements: r²SCAN+rVV10 put 18 of 19, mostly of small molecules on silicon and metals, lower against the gas than experiments do, and was off by 0.38 eV on average (76% of their mean size, or 3.7 decades in a rate at 250 °C), and rev-vdW-DF2 by 0.30 eV (59%). A second check judged r²SCAN+rVV10's mean errors by pass marks that we fixed beforehand. Its measurements are mostly of small molecules, and its desorptions mostly of weakly bound ones, near 200 K. The 55 free-energy barriers to desorption from metals were 22% off, mostly too high, which passes, but is no better than guessing one value for all (rev-vdW-DF2 was 30% off, mostly too low, and misses). Without Au and Ag r²SCAN+rVV10's error is 32%, which would miss. The 31 on bare oxides and graphite were 18% off, which passes (rev-vdW-DF2 was 29% off, and misses). The 20 prefactors of desorption were 1.5 decades off, mostly too high, which only just passes, but is no better than guessing one value for all. The 16 free-energy barriers to a first reaction on metals were 26% off, mostly too low, which misses (rev-vdW-DF2 was 26% off, mostly too low, and misses). The 14 free-energy barriers to a layer's decomposition on metals were 51% off, mostly too high, which misses, and is no better than guessing one value for all (rev-vdW-DF2 was 50% off, and misses). The worst was four times too high, in a perfect layer that left its fragments no free site, and 3 more layers gave no value. The 10 chances that a precursor reacts at a collision were 4.2 decades off, too high in 8, which misses, and is no better than guessing one value for all (rev-vdW-DF2 was 4.0 decades off, too high in 8, and misses). About half of those references are our estimates from the dose that saturates a face, whereas the calculation is for its best site. The 12 chances that H₂ or CH₄ reacts at a collision with a metal were 1.6 decades off, too high in 12, which passes (rev-vdW-DF2 was 1.0 decades off, too high in 10, and passes). The 43 full layers' densities were 27% off, which misses. On metals the outcome was right for 42 of 43 molecules that react on heating, and 18 of 27 that leave whole, which misses. Another 5 of its slowest cases hadn't ended. No rate was checked for a precursor of Mo, Ru or Hf, on a native oxide, or for any precursor on a layer. The SiO₂ slab isn't in its lowest form. The values here count from the slab as it was prepared, unless they say otherwise.", "definitions": "Energies are electronic ones, in eV, with no zero-point term. A binding energy, a top and a reaction energy count from the surface and the molecule apart, and are negative where they lie lower. A reaction's top is its highest saddle, or what stands in for one, and its products may lie higher still. Its barrier is that top above the whole molecule's bound state, as it's given. No barrier was searched between that state and the gas or a path's start, so the desorption barrier is taken as the binding's size. A reaction's values are those of the site where its path was followed, and its product may lie lower at another. A table of the fastest reaction's rates takes each method's own fastest at each temperature. But on a layer each reaction's way in from the gas was followed too, and gives the top where it's the harder step. A layer's loss counts from the intact layer, with any co-reactant apart. It's that of one of the better-held molecules, so a weaker one may go sooner, and the last ones later. A method that has no value for it is given r²SCAN+rVV10's in the fates. Those and the uptakes are a freshly dosed layer's, before any co-reactant. A star marks what is bound to the surface, and ·H a molecule or ligand that has taken up a hydrogen.", "rates": {"about": "Rates are by transition-state theory, from each named method's energies on r²SCAN+rVV10's structures, with a value for each temperature. The spread is the range of the methods' logarithms. rev-vdW-DF2 and optB88-vdW are close kin, so their agreement shows little. Gases are ideal, with their translation, rigid rotation, symmetry number and spin. Calculated vibrations are r²SCAN+rVV10's harmonic ones, of the whole molecule and of the surface's light atoms that it engages. A small imaginary one counts as real, and any under 50 cm⁻¹ is raised to that. Estimated vibrations come from a rule of ours, which turns a gas's rigid motions into soft vibrations and is fitted to calculated ones, so their prefactors are only typical ones. On 919 calculated states, most of them outside that fit, it misses the free energy's thermal part by 12% on average (about 13-fold in a rate at 280 °C), and by far more with bulky ligands, so it's shifted to match a like calculated state where there is one. For a bulky precursor that is bonded or reacting on an insulator's layer, that shift instead comes from fits of ours to how tightly its structure is held, made on about 4,000 calculated states. With each face left out in turn, they miss those states' thermal part by 5% on average (about threefold in a rate at 250 °C). They're less sure in the most crowded states, and at a top that is no saddle. On a conductor's layer the same fits are used, and are less sure, since they were made on insulators. They're corrected there by half of their mean miss on the clean face, for that precursor or else for others. Every site is taken to cover 0.2 nm², to match the calculated one, to ignore its neighbours and to trap each molecule that strikes it while it's empty. Desorption follows from that by detailed balance. “At once” marks a constant over kT/h, about 10¹³ s⁻¹, where this theory fails and no spread is given. A reaction's rate is how fast an unreacted site is converted for good, if that were its only reaction. A product can fall back until its by-product leaves, or until a further step uses it up, which is assumed to take a second. Only the time that a site spends unreacted is counted, so a rate can exceed that step's. A layer's group that leaves as a molecule counts as lost only once it's in the gas. An H atom that splits off an arriving molecule on a metal is assumed not to return. The rate includes the wait for a molecule, so it can't exceed the collisions, and methods that all reach that limit may still differ on the barrier. Tunnelling, other conformers and a weakly bound molecule's free gliding are left out, so the spread isn't the whole error. These are single steps on an ideal face, and not rates of growth.", "celsius": [150, 250, 350], "pressures_Pa": {"precursor": 10, "inhibitor": 100, "co-reactant": 100}}, "surfaces": {"Ru(0001)": {"is": "bare Ru(0001)", "work_function_eV": {"r²SCAN+rVV10": 5.15}}, "SiO₂": {"is": "amorphous SiO₂ with 4.1 OH per nm²", "note": "This is one patch of 1.5 nm² of one glass, whose sites differ from each other and from other patches'. It has strained small rings, and hollows about 5 Å deep.", "slab's_band_edges_from_the_vacuum_eV": {"r²SCAN+rVV10": {"highest_filled": -8.15, "lowest_empty": -1.93}, "HSE06-D3(BJ)": {"highest_filled": -9.09, "lowest_empty": -1.75}}}}, "precursor_on_the_clean_surfaces": {"Ru(0001)": {"cell": "1.01 nm², 64 atoms before the gas, 3×3 k-points and 510 eV", "doubts": ["Some of these results are doubtful; see the notes after them."], "whole_molecule": {"held_by": "3 bonds between its Ru and the face's Ru and 8 bonds between its C and the face's Ru", "shortest_distances_Å": {"its Ru to the face's Ru": 2.24, "its C to the face's Ru": 2.18}, "its_most_stretched_bond": "Ru–C, by 113%", "bader_charge_of_the_bound_molecule_e": -0.78, "binding_energy_eV": {"r²SCAN+rVV10": -4.02, "rev-vdW-DF2": -3.43, "optB88-vdW": -3.23, "spread": "0.79 eV (20%)"}, "vibrations": "calculated", "desorption": {"log10_prefactor_per_second_at_250_C": 19.8, "log10_rate_constant_per_second": {"r²SCAN+rVV10": [-29.0, -19.7, -13.3], "rev-vdW-DF2": [-21.9, -13.9, -8.5], "optB88-vdW": [-19.6, -12.0, -6.9], "spread": [9.4, 7.7, 6.4]}}}, "fastest_reaction_by_r²SCAN+rVV10_at_250_C": {"equation": "Ru(C₆H₆)(chd) → C₁₂H₁₃Ru* + H*, by C–H scission", "doubts": ["Its top is the highest structure on the lowest way through all that DFT's search calculated, and may be no true saddle.", "Some of these results are doubtful; see the notes after them."], "sort": "scission of one of its C–H bonds", "lengths_at_its_top_Å": {"C–H, parting": 1.62}, "bader_charge_of_the_gas's_atoms_at_its_end_e": -1.18, "reaction_energy_eV": {"r²SCAN+rVV10": -4.11, "rev-vdW-DF2": -3.49, "optB88-vdW": -3.22, "spread": "0.89 eV (22%)"}, "vibrations": "calculated", "log10_prefactor_per_second_at_250_C": 13.5, "notes_on_the_results": {"doubts": ["An approximate top stands in for its transition state, so its rate is rough. By r²SCAN+rVV10 at 250 °C its H could return within a second, so its rate holds only if that H is carried off.", "On its path the molecule comes near its periodic image, so the values include that contact."]}}, "other_reactions": [{"equation": "Ru(C₆H₆)(chd) → Ru(chd)* + C₆H₆*", "doubts": ["Some of these results are doubtful; see the notes after them."], "r²SCAN+rVV10": {"reaction_energy_eV": -4.12}, "notes_on_the_results": {"doubts": ["At 250 °C its product mostly falls back.", "One of its bonds parts where no saddle was located, so its saddle is that of another stage.", "On its path the molecule comes near its periodic image, so the values include that contact."]}}], "notes_on_the_results": {"doubts": ["The bound molecule comes within 2.1 Å of its periodic image, so its energy includes that contact.", "The bound molecule has a bond far longer than in the gas (Ru–C, by 113%), so it's only loosely called whole. Its binding, and the barriers that count from it, are those of a molecule that has already opened or partly come apart."]}}, "SiO₂": {"cell": "1.45 nm², 101 atoms before the gas, 1×1 k-points and 540 eV", "whole_molecule": {"held_by": "no bond or hydrogen bond, going by distances", "shortest_distances_Å": {"its C to the face's H": 2.11}, "bader_charge_of_the_bound_molecule_e": 0.08, "binding_energy_eV": {"r²SCAN+rVV10": -1.08, "rev-vdW-DF2": -0.96, "optB88-vdW": -1.28, "HSE06-D3(BJ)": -1.19, "ωB97M-V": -1.16, "spread": "0.32 eV (30%)"}, "vibrations": "calculated", "desorption": {"log10_prefactor_per_second_at_250_C": 17.9, "log10_rate_constant_per_second": {"r²SCAN+rVV10": [6.6, 8.8, 10.2], "rev-vdW-DF2": [8.0, 9.9, 11.2], "optB88-vdW": [4.2, 6.8, 8.6], "HSE06-D3(BJ)": [5.3, 7.7, 9.3], "ωB97M-V": [5.6, 8.0, 9.6], "spread": [3.8, 3.1, 2.6]}}}, "fastest_reaction_by_r²SCAN+rVV10_at_250_C": {"equation": "O–H* + Ru(C₆H₆)(chd) → O–Ru(C₆H₆)(chd·H)*", "doubts": ["Its top is the highest structure on the lowest way through all that DFT's search calculated, and may be no true saddle.", "Some of these results are doubtful; see the notes after them."], "sort": "addition of the face's O–H to its chd ligand and its Ru", "lengths_at_its_top_Å": {"O–H, parting": 1.34, "H–C, forming": 1.45, "Ru–O, forming": 3.23}, "bader_charge_of_the_gas's_atoms_at_its_end_e": 0.79, "reaction_energy_eV": {"r²SCAN+rVV10": -1.37, "rev-vdW-DF2": -1.22, "optB88-vdW": -1.64, "HSE06-D3(BJ)": -1.33, "ωB97M-V": -1.46, "spread": "0.42 eV (31%)"}, "vibrations": "calculated", "log10_prefactor_per_second_at_250_C": 12.4, "notes_on_the_results": {"doubts": ["An approximate top stands in for its transition state, so its rate is rough. By r²SCAN+rVV10 at 250 °C its product mostly falls back, so its rate rests on the assumed further step, and would be higher if that is quicker."]}}, "other_reactions": [{"equation": "O–H* + Ru(C₆H₆)(chd) → O–Ru(chd)(C₆H₆·H)*", "doubts": ["Some of these results are doubtful; see the notes after them."], "r²SCAN+rVV10": {"reaction_energy_eV": -0.51}, "notes_on_the_results": {"doubts": ["At 250 °C its product mostly falls back.", "Another proposed path, which might be lower, came to nothing in DFT.", "A path with a saddle 0.33 eV lower was passed over, for its poorer product or its other stages.", "Its reaction energy is that of a lower form of the product, to which no way was calculated."]}}, {"equation": "Ru(C₆H₆)(chd) → Ru(C₆H₆)* + chd, with further changes of bonds", "doubts": ["Its rate, and any one energy for its whole equation, let the by-product leave as the product takes its settled form, which has more bonds to the face. No barrier to that was searched for, so the rate is an upper limit."], "r²SCAN+rVV10": {"reaction_energy_with_the_by_product_in_the_gas_eV": 1.05}, "notes_on_the_results": {"doubts": ["Bonds other than its own changed too, and the energies include that."]}}]}}, "inhibitor_on_the_clean_surfaces": {"Ru(0001)": {"cell": "1.01 nm², 64 atoms before the gas, 3×3 k-points and 540 eV", "whole_molecule": {"held_by": "1 bond between its O and the face's Ru", "shortest_distances_Å": {"its O to the face's Ru": 2.15}, "its_most_stretched_bond": "O–H, by 4%", "bader_charge_of_the_bound_molecule_e": -0.04, "binding_energy_eV": {"r²SCAN+rVV10": -1.11, "rev-vdW-DF2": -0.92, "optB88-vdW": -0.95, "spread": "0.19 eV (17%)"}, "vibrations": "calculated", "desorption": {"log10_prefactor_per_second_at_250_C": 16.7, "log10_rate_constant_per_second": {"r²SCAN+rVV10": [4.2, 6.6, 8.2], "rev-vdW-DF2": [6.4, 8.4, 9.7], "optB88-vdW": [6.1, 8.1, 9.5], "spread": [2.2, 1.8, 1.5]}}}, "fastest_reaction_by_r²SCAN+rVV10_at_250_C": {"equation": "AcOH → OAc* + H*, by O–H scission", "doubts": ["Some of these results are doubtful; see the notes after them."], "sort": "scission of its O–H bond", "lengths_at_its_top_Å": {"O–H, parting": 1.25}, "bader_charge_of_the_gas's_atoms_at_its_end_e": -0.89, "reaction_energy_eV": {"r²SCAN+rVV10": -2.26, "rev-vdW-DF2": -1.93, "optB88-vdW": -1.94, "spread": "0.33 eV (15%)"}, "vibrations": "calculated and estimated", "log10_prefactor_per_second_at_250_C": 12.8, "notes_on_the_results": {"doubts": ["Its reaction energy is that of a lower form of the product, to which no way was calculated."]}}, "other_reactions": [{"equation": "AcOH → C₂H₃O₂* + H*, by C–H scission", "doubts": ["Some of these results are doubtful; see the notes after them."], "r²SCAN+rVV10": {"reaction_energy_eV": -1.68}, "notes_on_the_results": {"doubts": ["Its reaction energy is that of a lower form of the product, to which no way was calculated."]}}]}, "SiO₂": {"cell": "1.45 nm², 101 atoms before the gas, 1×1 k-points and 540 eV", "whole_molecule": {"held_by": "2 hydrogen bonds between its O and the face's H and 1 hydrogen bond between its H and the face's O", "shortest_distances_Å": {"its O to the face's H": 1.74, "its H to the face's O": 1.82}, "bader_charge_of_the_bound_molecule_e": 0.03, "binding_energy_eV": {"r²SCAN+rVV10": -1.1, "rev-vdW-DF2": -1.05, "optB88-vdW": -1.18, "HSE06-D3(BJ)": -1.12, "ωB97M-V": -1.06, "spread": "0.13 eV (12%)"}, "vibrations": "calculated", "desorption": {"log10_prefactor_per_second_at_250_C": 17.8, "log10_rate_constant_per_second": {"r²SCAN+rVV10": [5.9, 8.2, 9.7], "rev-vdW-DF2": [6.5, 8.7, 10.1], "optB88-vdW": [4.9, 7.4, 9.0], "HSE06-D3(BJ)": [5.7, 8.0, 9.6], "ωB97M-V": [6.4, 8.6, 10.0], "spread": [1.6, 1.3, 1.1]}}}, "fastest_reaction_by_r²SCAN+rVV10_at_250_C": {"equation": "OH* + AcOH → OAc* + H₂O", "sort": "condensation of its O–H with the face's O–H group", "lengths_at_its_top_Å": {"O–H, parting": 1.17, "Si–O, parting": 1.78, "H–O, forming": 1.22, "Si–O, forming": 1.84}, "reaction_energy_with_the_by_product_in_the_gas_eV": {"r²SCAN+rVV10": 0.02, "rev-vdW-DF2": 0.08, "optB88-vdW": -0.01, "HSE06-D3(BJ)": 0.03, "ωB97M-V": -0.02, "spread": "0.10 eV"}, "the_same_with_the_product_settled_to_a_lower_form_which_the_rates_do_not_use_eV": {"r²SCAN+rVV10": -0.14, "rev-vdW-DF2": -0.14, "optB88-vdW": -0.2, "HSE06-D3(BJ)": -0.17, "ωB97M-V": -0.16, "spread": "0.06 eV (43%)"}, "desorption_barrier_of_the_by_product_eV": {"r²SCAN+rVV10": 0.55, "rev-vdW-DF2": 0.53, "optB88-vdW": 0.59, "HSE06-D3(BJ)": 0.54, "ωB97M-V": 0.48, "spread": "0.11 eV (20%)"}, "vibrations": "calculated", "log10_prefactor_per_second_at_250_C": 12.2}, "other_reactions": [{"equation": "AcOH → OAc* + H*, by O–H scission, opening one of the face's Si–O bonds", "doubts": ["Its top is the highest structure on the lowest way through all that DFT's search calculated, and may be no true saddle.", "Some of these results are doubtful; see the notes after them."], "r²SCAN+rVV10": {"reaction_energy_eV": -0.92}, "notes_on_the_results": {"doubts": ["At 250 °C its product mostly falls back.", "Its top has no imaginary vibration among the atoms that were moved, so it's very flat, or needs more of the face to move."]}}]}}, "inhibitor_layers": {"Ru(0001)": {"form": "a layer of C₂H₃O₂ from AcOH, held by O–Ru bonds (AcOH → C₂H₃O₂* + ½ H₂)", "molecules_in_the_cell": 12, "molecules_per_nm2": 7.6, "height_Å": 4.6, "bonds_to_the_face": {"O–Ru": {"for_each_molecule": 2.0, "mean_Å": 2.08}}, "share_of_the_face_hidden_from_above": 0.99, "widest_opening_from_above_Å": 0.4, "widest_opening_with_one_missing_Å": 2.1, "energy_of_adding_the_first_eV": {"r²SCAN+rVV10": -1.55, "rev-vdW-DF2": -1.35, "optB88-vdW": -1.44, "spread": "0.20 eV (13%)"}, "loss_by_heat": {"equation": "C₂H₃O₂* → C₂H₃O* + O*", "doubts": ["An acid's layer on a metal may also decompose by C–H scission, which wasn't searched, and so may go far sooner than this.", "Some of these results are doubtful; see the notes after them."], "reaction_energy_eV": {"r²SCAN+rVV10": 2.07, "rev-vdW-DF2": 2.01, "optB88-vdW": 2.04, "spread": "0.06 eV (3%)"}, "vibrations": "calculated and estimated", "log10_rate_of_crossing_its_top_per_molecule_per_second": {"r²SCAN+rVV10": [-19.1, -12.9, -8.7], "rev-vdW-DF2": [-18.3, -12.3, -8.2], "optB88-vdW": [-19.3, -13.0, -8.8], "spread": [1.0, 0.7, 0.6]}, "notes_on_the_results": {"doubts": ["By r²SCAN+rVV10 at 250 °C its product mostly falls back, so its rate of crossing is an upper limit on its decomposing by this path.", "In C₂H₃O₂* → C₂H₃O* + O* nothing was followed to the gas. Its products lie where the path ended, which may be far above their lowest places. So the molecule may decompose nearly as fast as it crosses that top."]}}, "loss_by_H₂": {"equation": "C₂H₃O₂* + H₂ → AcOH + H*", "doubts": ["Some of these results are doubtful; see the notes after them."], "reaction_energy_with_the_by_product_in_the_gas_eV": {"r²SCAN+rVV10": 1.78, "rev-vdW-DF2": 1.55, "optB88-vdW": 1.76, "spread": "0.23 eV (13%)"}, "vibrations": "calculated", "notes_on_the_results": {"doubts": ["This is of H₂'s binding. The face has rearranged under the bound molecule, in that 1 of its Ru–O bonds parted. The binding includes that, and no barrier to it was searched for."]}}}, "SiO₂": {"form": "a layer of C₂H₃O₂ from AcOH, held by O–Si bonds, in place of some of the face's OH (AcOH + OH* → C₂H₃O₂* + H₂O)", "molecules_in_the_cell": 5, "molecules_per_nm2": 3.4, "height_Å": 2.2, "bonds_to_the_face": {"O–Si": {"for_each_molecule": 1.0, "mean_Å": 1.65}}, "hydrogen_bonds": {"the face's O–H to its O": {"for_each_molecule": 0.2, "mean_Å": 1.73}}, "share_of_the_face_hidden_from_above": 0.6, "widest_opening_from_above_Å": 4.5, "widest_opening_with_one_missing_Å": 7.0, "face's_protons_left_in_the_cell": {"O–H": 1}, "energy_of_adding_the_first_eV": {"r²SCAN+rVV10": -0.14, "rev-vdW-DF2": -0.14, "optB88-vdW": -0.2, "HSE06-D3(BJ)": -0.17, "ωB97M-V": -0.16, "spread": "0.06 eV (43%)"}, "loss_by_heat": {"equation": "C₂H₃O₂* + H* → AcOH", "doubts": ["Some of these results are doubtful; see the notes after them."], "reaction_energy_with_the_by_product_in_the_gas_eV": {"r²SCAN+rVV10": 1.58, "rev-vdW-DF2": 1.35, "optB88-vdW": 1.54, "HSE06-D3(BJ)": 1.57, "ωB97M-V": 1.6, "spread": "0.25 eV (16%)"}, "vibrations": "calculated", "log10_rate_per_molecule_per_second": {"r²SCAN+rVV10": [0.2, 3.3, 5.2], "rev-vdW-DF2": [2.6, 4.8, 6.3], "optB88-vdW": [0.8, 3.9, 5.8], "HSE06-D3(BJ)": [0.0, 2.8, 4.6], "ωB97M-V": [0.0, 3.3, 5.2], "spread": [2.6, 2.0, 1.7]}, "notes_on_the_results": {"doubts": ["The step C₂H₃O₂* + H* → AcOH uses up a cell's 1 remaining acidic H, so by itself it can take at most 1 of its 5 molecules, and only thins the layer.", "The layer is crowded, in that its weakest molecule gains 0.3 eV less than a lone one in r²SCAN+rVV10. Any one molecule's loss can relieve that, so a fast loss may only thin the layer."]}}, "loss_by_H₂": {"equation": "C₂H₃O₂* + H₂ → AcOH + H*", "doubts": ["Some of these results are doubtful; see the notes after them."], "reaction_energy_with_the_by_product_in_the_gas_eV": {"r²SCAN+rVV10": 1.15, "rev-vdW-DF2": 1.04, "optB88-vdW": 1.22, "HSE06-D3(BJ)": 1.04, "ωB97M-V": 1.14, "spread": "0.18 eV (16%)"}, "vibrations": "calculated", "notes_on_the_results": {"doubts": ["The layer is crowded, in that its weakest molecule gains 0.3 eV less than a lone one in r²SCAN+rVV10. Any one molecule's loss can relieve that, so a fast loss may only thin the layer."]}}}}, "precursor_on_a_full_layer": {"Ru(0001)": {"cell": "1.57 nm², with 184 atoms in the slab and its layer, 2×2 k-points and a cutoff of 540 eV", "whole_molecule": {"held_by": "no bond or hydrogen bond, going by distances", "shortest_distances_Å": {"its C to an inhibitor's H": 2.93}, "height_of_its_Ru_above_the_undisturbed_layer's_highest_heavy_atom_Å": 4.8, "bader_charge_of_the_bound_molecule_e": 0.02, "binding_energy_eV": {"r²SCAN+rVV10": -0.43, "rev-vdW-DF2": -0.35, "optB88-vdW": -0.53, "spread": "0.18 eV (42%)"}, "vibrations": "estimated", "desorption": {"log10_rate_constant_per_second": {"r²SCAN+rVV10": ["at once", "at once", "at once"], "rev-vdW-DF2": ["at once", "at once", "at once"], "optB88-vdW": ["at once", "at once", "at once"]}}}}, "SiO₂": {"note": "These take the layer as given, though r²SCAN+rVV10 doesn't show it to stay at 150 or 250 or 350 °C.", "cell": "1.45 nm², with 126 atoms in the slab and its layer, 1×1 k-points and a cutoff of 540 eV", "not_searched": ["The clean face's reaction O–H* + Ru(C₆H₆)(chd) → O–Ru(chd)(C₆H₆·H)* wasn't searched here."], "whole_molecule": {"held_by": "no bond or hydrogen bond, going by distances", "shortest_distances_Å": {"its H to the face's Si": 2.95}, "height_of_its_Ru_above_the_undisturbed_layer's_highest_heavy_atom_Å": 0.5, "bader_charge_of_the_bound_molecule_e": 0.02, "binding_energy_eV": {"r²SCAN+rVV10": -0.74, "rev-vdW-DF2": -0.66, "optB88-vdW": -0.96, "HSE06-D3(BJ)": -0.79, "spread": "0.30 eV (41%)"}, "vibrations": "estimated", "desorption": {"log10_prefactor_per_second_at_250_C": 17.9, "log10_rate_constant_per_second": {"r²SCAN+rVV10": [10.4, 11.8, 12.8], "rev-vdW-DF2": [11.3, 12.6, "at once"], "optB88-vdW": [7.8, 9.7, 11.0], "HSE06-D3(BJ)": [9.8, 11.4, 12.4], "spread": [3.5, 2.9, null]}}}, "fastest_reaction_by_r²SCAN+rVV10_at_250_C": {"equation": "O–H* + Ru(C₆H₆)(chd) → O–Ru(C₆H₆)(chd·H)*", "doubts": ["Some of these results are doubtful; see the notes after them."], "sort": "addition of the face's O–H to its chd ligand and its Ru", "lengths_at_its_top_Å": {"O–H, parting": 1.42, "H–C, forming": 2.06, "Ru–O, forming": 2.37}, "reaction_energy_eV": {"r²SCAN+rVV10": 0.58, "rev-vdW-DF2": 0.77, "optB88-vdW": 0.26, "HSE06-D3(BJ)": 0.76, "spread": "0.51 eV (88%)"}, "vibrations": "estimated", "log10_prefactor_per_second_at_250_C": 13.1, "notes_on_the_results": {"doubts": ["By r²SCAN+rVV10 at 250 °C its product mostly falls back, so its rate rests on the assumed further step, and would be higher if that is quicker."]}}}}, "precursor_on_a_layer_with_one_molecule_missing": {"Ru(0001)": {"cell": "1.57 nm², with 177 atoms in the slab and its layer, 2×2 k-points and a cutoff of 540 eV", "whole_molecule": {"held_by": "no bond or hydrogen bond, going by distances", "shortest_distances_Å": {"its C to an inhibitor's H": 2.62}, "height_of_its_Ru_above_the_undisturbed_layer's_highest_heavy_atom_Å": 3.6, "bader_charge_of_the_bound_molecule_e": 0.01, "binding_energy_eV": {"r²SCAN+rVV10": -0.54, "rev-vdW-DF2": -0.45, "optB88-vdW": -0.67, "spread": "0.22 eV (41%)"}, "vibrations": "estimated", "desorption": {"log10_rate_constant_per_second": {"r²SCAN+rVV10": [12.9, "at once", "at once"], "rev-vdW-DF2": ["at once", "at once", "at once"], "optB88-vdW": [11.3, 12.6, "at once"]}}}, "fastest_reaction_by_r²SCAN+rVV10_at_250_C": {"equation": "Ru(C₆H₆)(chd) → C₁₂H₁₃Ru* + H*, by C–H scission", "doubts": ["Some of these results are doubtful; see the notes after them."], "sort": "scission of one of its C–H bonds", "lengths_at_its_top_Å": {"C–H, parting": 1.69}, "vibrations": "estimated", "log10_prefactor_per_second_at_250_C": 11.0, "notes_on_the_results": {"doubts": ["By r²SCAN+rVV10 at 250 °C its H could return within a second, so its rate holds only if that H is carried off."]}}}, "SiO₂": {"note": "These take the layer as given, though r²SCAN+rVV10 doesn't show it to stay at 150 or 250 or 350 °C.", "cell": "1.45 nm², with 121 atoms in the slab and its layer, 1×1 k-points and a cutoff of 540 eV", "not_searched": ["The clean face's reaction O–H* + Ru(C₆H₆)(chd) → O–Ru(chd)(C₆H₆·H)* wasn't searched here."], "whole_molecule": {"held_by": "no bond or hydrogen bond, going by distances", "shortest_distances_Å": {"its H to the face's O": 2.4}, "height_of_its_Ru_above_the_undisturbed_layer's_highest_heavy_atom_Å": 0.3, "bader_charge_of_the_bound_molecule_e": 0.02, "binding_energy_eV": {"r²SCAN+rVV10": -0.74, "rev-vdW-DF2": -0.68, "optB88-vdW": -0.93, "HSE06-D3(BJ)": -0.8, "spread": "0.25 eV (34%)"}, "vibrations": "estimated", "desorption": {"log10_prefactor_per_second_at_250_C": 17.9, "log10_rate_constant_per_second": {"r²SCAN+rVV10": [10.4, 11.8, 12.8], "rev-vdW-DF2": [11.2, 12.5, "at once"], "optB88-vdW": [8.2, 10.0, 11.3], "HSE06-D3(BJ)": [9.7, 11.3, 12.3], "spread": [3.0, 2.5, null]}}}, "fastest_reaction_by_r²SCAN+rVV10_at_250_C": {"equation": "O–H* + Ru(C₆H₆)(chd) → O–Ru(C₆H₆)(chd·H)*", "doubts": ["Some of these results are doubtful; see the notes after them."], "sort": "addition of the face's O–H to its chd ligand and its Ru", "lengths_at_its_top_Å": {"O–H, parting": 1.42, "H–C, forming": 1.33, "Ru–O, forming": 2.92}, "vibrations": "estimated", "log10_prefactor_per_second_at_250_C": 12.6, "notes_on_the_results": {"doubts": ["By r²SCAN+rVV10 at 250 °C its product mostly falls back, so its rate rests on the assumed further step, and would be higher if that is quicker.", "Its saddle wasn't followed down to the reactants and the products."]}}, "other_reactions": [{"doubts": ["Some of these results are doubtful; see the notes after them."], "r²SCAN+rVV10": {"reaction_energy_with_the_by_product_in_the_gas_eV": 0.36}, "notes_on_the_results": {"doubts": ["Its top is a constrained structure, and no saddle.", "Its top is a structure with its bonds held at the far end of the learned potential's path, which was still rising there.", "A bond is held shorter in its top than in its product, which may raise that top.", "The path was still rising at its top, so the true one may be higher, unless that rise was only the springs' strain.", "In the learned potential its products didn't keep the equation's bonds while they lay together on the surface, so only their energy apart is given.", "Other bonds changed too, or an inhibitor was pushed up, and the energies include that."]}}]}}, "comparison": {"about": "These are calculated steps on ideal slabs, and no forecast of whether or where a film grows, even where the methods agree. A rule that we built on such steps called 22 of 50 published cases of selective deposition rightly (44%), where always saying “no selectivity” gets 25. What follows comes from the same states as the rates above. The precursor's uptake is how often an empty site gains it for at least a second. Where the bound molecule stays that long, every collision is assumed to count, less any that a calculated saddle before that state turns back. Otherwise it's the collisions times the chance of its likeliest reaction that leaves its central atom there. It has a range where a product can fall back or carry that atom off, or where the whole molecule, if it ignored its neighbours, would fill most sites but leaves within a second, as the further step that uses that state up takes a second or no time. Where r²SCAN+rVV10 has a by-product leave within that second, its calculated exit is the further step, and gives no range. By our own criterion the inhibitor stays where a lone molecule takes the layer's form within 100 s at 100 Pa, and then can't return to the gas within a second. A form that loses an H to a metal, or an acidic one to a bare metallic nitride's N or a metal's adsorbed O (whose hop to the metal is assumed), stays instead unless it's over 0.2 eV uphill in free energy, with that H adsorbed or gone as H₂ at 0.1 Pa, and always where we lack the H's energy. The layer is then taken to be complete, unless heat removes one of its molecules, or takes one over the top of a scission on a metal (other than a β hydrogen's), within a second, which may only thin it, and the precursor then has no rate. Nor has it where a form that wouldn't last crosses such a top, or loses one of two fragments other than H, sooner than it returns to the gas. Otherwise, where no form stays the surface is taken to be clean, though a few molecules may still break there, and where only another form does, whose layer wasn't calculated, the precursor has no rate. A layer is full by our own cut-off on what a further molecule gains, and a missing molecule's site is as it was before the inhibitor came. Further bonds, cross-links and reactions of a molecule's leftover ligands are left out, and only a few sorts of loss were searched. A form that has given off a by-product is assumed not to return, though on a hydroxylated oxide it might, by taking a neighbouring OH's proton.", "the_inhibitor's_fate": {"Ru(0001)": {"note": "These leave out a possible way of decomposing, which wasn't searched.", "r²SCAN+rVV10": ["stays", "stays", "stays"], "rev-vdW-DF2": ["stays", "stays", "stays"], "optB88-vdW": ["stays", "stays", "stays"]}, "SiO₂": {"r²SCAN+rVV10": ["is thinned by heat", "is thinned by heat", "is thinned by heat"], "rev-vdW-DF2": ["is thinned by heat", "is thinned by heat", "is thinned by heat"], "optB88-vdW": ["is thinned by heat", "is thinned by heat", "is thinned by heat"], "HSE06-D3(BJ)": ["stays", "is thinned by heat", "is thinned by heat"], "ωB97M-V": ["is thinned by heat", "is thinned by heat", "is thinned by heat"]}}, "log10_of_the_precursor's_uptake_on_Ru(0001)_over_that_on_SiO₂": {"without the inhibitor": {"r²SCAN+rVV10": ["0.0 to 4.2", "0.0 to 7.1", "0.1 to 9.0"], "rev-vdW-DF2": ["0.0 to 6.0", "0.0 to 8.6", "0.3 to 10.3"], "optB88-vdW": ["0.0 to 1.1", "0.0 to 4.5", "0.0 to 6.9"], "spread": [4.9, 4.1, 3.4]}}, "at_250_C": {"the inhibitor": "By r²SCAN+rVV10, on Ru(0001) the inhibitor stays, and on SiO₂ it is thinned by heat. On Ru(0001) the layer may decompose far sooner than calculated, by a scission that wasn't searched. On SiO₂ heat removes a better-held molecule of the layer in about 10^-3 s (C₂H₃O₂* + H* → AcOH, +1.6 eV), but that uses up the acidic H, and so only thins it. What that leaves can differ from the calculated gap. The film's own surface is like Ru(0001), so in this model further doses of the inhibitor would fare on the film as they do there.", "without the inhibitor": "By r²SCAN+rVV10, on Ru(0001) the precursor binds by 4.0 eV and stays, and is assumed to be taken up at every collision, which is an upper limit, as any barrier on its way in is left out. On Ru(0001) its bound state already has a bond far longer than in the gas, and so is partly reacted. On SiO₂ the precursor is taken up by reacting (O–H* + Ru(C₆H₆)(chd) → O–Ru(C₆H₆)(chd·H)*), at very roughly 10^-3 s⁻¹, or at very roughly 10^4 s⁻¹ if that product, which can fall back, is used up at once. On SiO₂ the top is approximate, so the rate is rough. On SiO₂ that reaction may have an easier way than the one that is given, so the rate may be too low. Its calculated uptake is left undecided between the two by all 3 methods."}}}